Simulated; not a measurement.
{"formula": "Ca3WO6", "space_group": "P2_1/c", "property": "relaxed structure and ground state", "method": {"name": "PBE+D3", "program": "dft", "in_general": "The crystal is relaxed with density functional theory in a plane-wave PAW code, using PBE+D3, with spin. That is PBE, a GGA functional, with the D3(BJ) correction for dispersion forces. DFT starts from a learned potential's guess (PET-MAD or PET-OMat) where that lies near the starting structure, and from the starting structure too where the guess goes far. A few collinear magnetic orders are tried wherever a moment survives, and the relaxation keeps the starting symmetry unless such an order lowers it. All this is at 0 K, for perfectly ordered crystals, without zero-point energy, spin–orbit coupling or a Hubbard U."}, "values": {"volume_Å3_per_atom": 12.85, "density_g_per_cm3": 5.17, "formation_energy_eV_per_atom": -2.902, "band_gap_eV": 3.22, "least_direct_gap_eV": 3.42, "magnetic_order": "none"}, "structure": {"cell": {"a": 5.526, "b": 5.815, "c": 9.7, "beta": 124.47}, "sites": [["Ca", "2a", 0, 0, 0], ["Ca", "4e", 0.2269, 0.0585, 0.7433], ["W", "2d", 0.5, 0, 0.5], ["O", "4e", 0.1635, 0.1757, 0.4487], ["O", "4e", 0.2605, 0.7234, 0.4273], ["O", "4e", 0.3919, 0.055, 0.2746]], "relaxed_in": "PBE+D3", "starting_structure": "a measured one from the Crystallography Open Database", "before_relaxation": {"space_group": "P2_1/c", "cell": {"a": 5.552, "b": 5.81, "c": 9.728, "beta": 124.61}, "sites": [["Ca", "2a", 0, 0, 0], ["Ca", "4e", 0.2294, 0.0569, 0.7442], ["W", "2d", 0.5, 0, 0.5], ["O", "4e", 0.1676, 0.1755, 0.4505], ["O", "4e", 0.2641, 0.7248, 0.4306], ["O", "4e", 0.387, 0.0526, 0.2746]]}}, "measured": ["Measured at an unlisted temperature: a = 5.552 Å, b = 5.810 Å, c = 9.728 Å and β = 124.61° (Day et al., Journal of Solid State Chemistry, 2011; COD 1563081). The relaxed volume is 0.5% smaller. In the measured cell, the relaxed fractional coordinates put every atom within 0.04 Å of its measured place."], "notes_on_the_results": {"notes": ["Relaxed Ca₃WO₆: space group P2_1/c, 20 atoms in the primitive cell, 12.85 Å³ per atom, 5.17 g/cm³", "Neighbours: Ca1 has 6 O (2 at 2.26, 2 at 2.31 and 2 at 2.33 Å) [CaO₆ octahedron, angles 85 to 95°]. Ca2 has 8 O at 2.31 to 2.98 Å [1 more O at 3.39 Å]. W has 6 O (2 at 1.92 and 4 at 1.94 Å) [WO₆ octahedron]. O1 has 1 W at 1.92 Å and 4 Ca (2 at 2.26 to 2.33 and 2 at 2.70 to 2.76 Å). O2 has 1 W at 1.94 Å and 4 Ca (3 at 2.33 to 2.56 and 1 at 2.98 Å). O3 has 1 W at 1.94 Å and 3 Ca (2 at 2.31 and 1 at 2.38 Å). The shortest Ca–Ca distance is 3.22 Å and Ca–W 3.29 Å.", "Formation energy: −2.902 eV per atom, from fcc Ca (space group Fm-3m), bcc W (space group Im-3m) and O₂ molecules.", "Magnetism: no moments survive from a start with parallel spins.", "Band gap (PBE+D3): 3.22 eV, indirect, from the zone-boundary point k = (0.5, 0, 0) to Γ. The least direct gap is 3.42 eV, at Γ. Here k is in the reciprocal axes of the conventional cell."]}, "run_times": {"this_calculation": ["PBE+D3 single point, 2 runs (20 atoms): 14 s (36 k-points, spin-polarised) and 19 s (150 k-points) on 4 vCPUs (AMD EPYC).", "PBE+D3 relaxation (20 atoms, 36 k-points, 5 steps): 12 s on 4 vCPUs (AMD EPYC).", "PBE+D3 single point with band energies (20 atoms, 36 k-points, bands at 97 k-points): 7 s on 16 vCPUs (AMD EPYC).", "PBE+D3 single point with band energies (20 atoms, 36 k-points, bands at 51 k-points): 14 s on 4 vCPUs (AMD EPYC).", "s-dftd3, D3 dispersion energies at several volumes (20 atoms): 1 s on 4 vCPUs (Intel Xeon).", "Together these used 5.9 vCPU-minutes."]}}